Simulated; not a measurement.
{"formula": "Ba2UMg2As4", "space_group": "C2/m", "property": "Bader charges", "method": {"name": "r²SCAN+rVV10, with Bader's analysis of the density", "program": "our DFT code", "known_error": "In our tests on over 100 crystals, our DFT code's and VASP's mean charges of an element differed by 0.01 e in the median, and by about 0.3 e at most, in perchlorates, where our DFT code's match a calculation with all the electrons."}, "notes": ["Sites are numbered by element in the order of the structure's list, and are given only where an element's atoms differ by 0.05 e or more.", "A Bader charge is not an oxidation state: in a salt it's usually smaller, and in an alloy it also counts how the atoms share the space.", "Our own script averages the atoms' charges, and gives any maximum of the density on a bond between two like atoms of a non-metal or metalloid to those atoms.", "Electrons between the atoms, as in an electride, count as an atom's unless the density has a maximum there.", "The values leave out spin–orbit coupling.", "The remaining notes are on the crystal's structure and ground state.", "A partly filled 5f shell has several states in r²SCAN, and a calculation can end in one that is up to 0.1 eV per atom above the lowest, with another gap and another ranking of the magnetic orders. In our tests, r²SCAN's volumes for metals with moments on uranium ran from 4% too small to 7% too large.", "DFT can miss strong correlation in the 5f bands of uranium, so the real states at the Fermi level may be quite different.", "r²SCAN+rVV10 can give a metal moments that are too large, or that the real one lacks, and can choose the wrong order."], "caution": "The crystal's structure or ground state is in some doubt; see the notes after the results.", "values": {"mean_charges_e": {"Ba": 1.35, "U": 1.68, "Mg": 1.58, "As": -1.88}, "charges_of_unlike_sites_e": {"As1": -2.08, "As2": -1.68}, "mean_basin_volumes_Å3": {"Ba": 28.5, "U": 22.4, "Mg": 6.5, "As": 38.7}}, "structure": {"cell": {"a": 15.74, "b": 4.336, "c": 7.675, "beta": 109.16}, "sites": [["Ba", "4i", 0.1312, 0, 0.5615], ["U", "2a", 0, 0, 0], ["Mg", "4i", 0.3238, 0, 0.0053], ["As", "4i", 0.2042, 0, 0.1952], ["As", "4i", 0.4868, 0, 0.2421]], "relaxed_in": "r²SCAN+rVV10", "starting_structure": "a calculated one from the Alexandria database"}, "ground_state": {"method": "r²SCAN+rVV10", "program": "our DFT code", "energy_above_hull_meV_per_atom": 14, "magnetic_order": "antiferromagnetic"}, "notes_on_the_results": {"notes": ["The remaining notes are on the crystal's structure and ground state.", "The ground state's moments on uranium are the spins alone, without the orbital moments that spin–orbit coupling brings. The real moments on uranium, and their order, may be quite different, and in many such metals they vanish."]}, "run_times": {"this_property": ["Our DFT code, r²SCAN+rVV10 single point with Bader charges (18 atoms, 216 k-points, spin-polarised): 3.5 min on 16 vCPUs (Intel Xeon)."]}}